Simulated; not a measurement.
{"formula": "CsGdCdTe3", "space_group": "Cmcm", "property": "phonon spectrum", "method": {"name": "harmonic phonons by finite displacements in r²SCAN+rVV10", "program": "The DFT code for the forces and phonopy 4.13 for the interpolation, with our own scripts for the force constants and sums", "known_error": "In our tests of r²SCAN on magnetic insulators, mostly with a U, the highest optical frequency at Γ, without any longitudinal shift, was typically 1% from the measured one and at worst 35% (17 crystals), and the entropy, which lacks the spins' part, up to 22% too low (4)."}, "notes": ["The force constants are from frozen waves at 8 distinct wavevectors, on a superlattice that is at least 9 Å across.", "Its magnetic state has less symmetry than its space group, as has any distortion that comes with it, which can split modes, and where it makes two kinds of one named point, the softer is listed.", "The LO–TO splitting is from Born charges and ε∞ found by perturbation theory with PBEsol, on the crystal as relaxed in PBEsol, so the longitudinal modes and the highest frequency are less sure than the rest.", "The optical frequencies at Γ are without the shift of the longitudinal modes.", "On a superlattice under 10 Å across the displacements may be off by 5% or more, since it has few of the long waves on which they rest.", "The sums over the modes are given whether or not the crystal survives to each temperature, and leave out anharmonicity, thermal expansion and the spins' part.", "An instability between the calculated wavevectors could be missed, as could a weak one to a uniform strain.", "The Debye temperature is that of a Debye spectrum with the same mean frequency, and can lie far from the usual one, which rests on the sound waves.", "The dispersion's lines are in the reciprocal axes of the conventional cell, and run from Γ up to the wave that doubles the primitive cell. A point with * is interpolated, which is least sure for the lowest branches, and can make a real mode imaginary. At ζ = 0 the longitudinal modes have their shift for that direction. On a superlattice under 10 Å across, a low mode with * can be off by half or more, as one was in our test of HfVGe. The moments make some equivalent directions unlike. Each line is only one of those, and its indices don't say which.", "Wavevectors q are in the reciprocal axes of the conventional cell. After ≡ comes the shortest equivalent one.", "The values leave out spin–orbit coupling.", "The remaining notes are on the crystal's structure and ground state.", "The gap in r²SCAN+rVV10 is typically 20 to 30% too narrow, by our tests.", "With spin–orbit coupling a gap in r²SCAN+rVV10 is usually too narrow, so it needn't be nearer the real one than the gap without.", "r²SCAN+rVV10 can choose the wrong magnetic order, or give one to a crystal that really has none."], "caution": "The crystal's structure or ground state is in some doubt; see the notes after the results.", "structure": {"cell": {"a": 4.526, "b": 16.703, "c": 11.843}, "sites": [["Cs", "4c", 0, 0.2519, 0.25], ["Gd", "4a", 0, 0, 0], ["Cd", "4c", 0, 0.5407, 0.25], ["Te", "4c", 0, 0.9356, 0.25], ["Te", "8f", 0, 0.3743, 0.5471]], "relaxed_in": "r²SCAN+rVV10", "starting_structure": "a measured one from the Crystallography Open Database"}, "values": {"has_imaginary_modes": false, "highest_frequency_cm-1": 170, "optical_frequencies_at_gamma_cm-1": [28, 39, 39, 40, 47, 52, 55, 55, 56, 56, 57, 64, 68, 68, 85, 87, 94, 98, 99, 100, 106, 109, 120, 122, 123, 124, 127, 128, 132, 141, 162, 164, 167], "highest_longitudinal_frequency_at_gamma_cm-1": 170, "frequencies_at_zone_boundary_cm-1": {"q = (1, 0, 0) ≡ (0, 1, 0)": [16, 23, 26, 31, 37, 39, 43, 43, 44, 45, 52, 56, 59, 60, 67, 68, 69, 85, 87, 96, 98, 99, 100, 107, 109, 121, 121, 124, 126, 128, 129, 132, 141, 161, 169, 170], "q = (0, 0, 1/2)": [17, 17, 23, 23, 37, 37, 48, 48, 50, 50, 56, 56, 57, 57, 65, 65, 76, 76, 86, 86, 99, 99, 103, 103, 123, 123, 124, 124, 128, 128, 138, 138, 150, 150, 170, 170], "q = (1, 0, 1/2) ≡ (0, 1, 1/2)": [24, 24, 31, 31, 39, 39, 44, 44, 50, 50, 52, 52, 56, 56, 64, 64, 77, 77, 86, 86, 99, 99, 102, 102, 124, 124, 124, 124, 128, 128, 130, 130, 151, 151, 170, 170], "q = (1/2, 1/2, 0)": [36, 37, 40, 42, 45, 47, 50, 54, 55, 56, 59, 59, 62, 71, 72, 78, 79, 86, 90, 93, 95, 106, 109, 110, 114, 115, 119, 120, 127, 127, 133, 138, 145, 149, 160, 168], "q = (1/2, 1/2, 1/2)": [38, 38, 40, 40, 49, 49, 52, 52, 56, 56, 60, 60, 68, 68, 74, 74, 80, 80, 89, 89, 100, 100, 107, 107, 118, 118, 121, 121, 127, 127, 140, 140, 142, 142, 165, 165]}, "dispersion_cm-1": {"(ζ, 0, 0)": {"ζ = 0": [0, 0, 0, 28, 39, 39, 40, 47, 52, 55, 55, 56, 56, 57, 64, 68, 68, 85, 87, 94, 98, 99, 106, 109, 120, 120, 122, 123, 125, 127, 132, 141, 144, 162, 164, 167], "ζ = 1/2*": [38, 38, 39, 41, 43, 48, 50, 51, 56, 58, 59, 60, 62, 70, 73, 78, 80, 86, 89, 93, 95, 106, 109, 110, 114, 115, 119, 120, 127, 127, 133, 138, 145, 149, 159, 168], "ζ = 1": [16, 23, 26, 31, 37, 39, 43, 43, 44, 45, 52, 56, 59, 60, 67, 68, 69, 85, 87, 96, 98, 99, 100, 107, 109, 121, 121, 124, 126, 128, 129, 132, 141, 161, 169, 170]}, "(0, ζ, 0)": {"ζ = 0": [0, 0, 0, 28, 39, 39, 40, 47, 52, 55, 56, 56, 56, 57, 64, 68, 78, 85, 87, 94, 98, 99, 99, 106, 109, 120, 122, 123, 125, 127, 128, 135, 141, 164, 167, 167], "ζ = 1/2*": [11, 15, 20, 27, 39, 40, 41, 41, 48, 51, 54, 54, 58, 60, 66, 68, 73, 85, 87, 95, 98, 99, 99, 107, 109, 120, 121, 123, 125, 127, 129, 134, 141, 162, 168, 169], "ζ = 1": [16, 23, 26, 31, 37, 39, 43, 43, 44, 45, 52, 56, 59, 60, 67, 68, 69, 85, 87, 96, 98, 99, 100, 107, 109, 121, 121, 124, 126, 128, 129, 132, 141, 161, 169, 170]}, "(0, 0, ζ)": {"ζ = 0": [0, 0, 0, 28, 39, 39, 40, 47, 52, 55, 56, 56, 56, 57, 64, 68, 70, 85, 87, 94, 98, 99, 99, 106, 120, 122, 123, 125, 127, 128, 132, 138, 141, 162, 164, 170], "ζ = 1/4*": [8, 12, 21, 25, 32, 42, 44, 45, 51, 55, 56, 56, 56, 57, 64, 68, 71, 85, 86, 87, 99, 99, 101, 105, 121, 123, 123, 124, 128, 128, 135, 138, 144, 157, 168, 170], "ζ = 1/2": [17, 17, 23, 23, 37, 37, 48, 48, 50, 50, 56, 56, 57, 57, 65, 65, 76, 76, 86, 86, 99, 99, 103, 103, 123, 123, 124, 124, 128, 128, 138, 138, 150, 150, 170, 170]}}, "density_of_states": {"bin_width_cm-1": 10, "percent_of_modes": [0, 1, 3, 7, 10, 13, 8, 6, 6, 6, 6, 5, 13, 5, 5, 1, 6, 0]}, "mean_frequency_cm-1": 88, "mean_frequency_by_element_cm-1": {"Cs": 53, "Gd": 90, "Cd": 99, "Te": 96}, "debye_temperature_of_the_mean_frequency_K": 170, "widest_gap_cm-1": 0, "zero_point_energy_meV_per_atom": 16.4, "vibrational_free_energy_meV_per_atom": {"50 K": 14, "100 K": 5, "200 K": -29, "298 K": -74, "600 K": -259, "1000 K": -564}, "vibrational_entropy_J_per_K_mol_atoms": {"50 K": 10.9, "100 K": 23.8, "200 K": 39.7, "298 K": 49.4, "600 K": 66.7, "1000 K": 79.4}, "isochoric_heat_capacity_J_per_K_mol_atoms": {"50 K": 15.1, "100 K": 21.5, "200 K": 24.0, "298 K": 24.5, "600 K": 24.8, "1000 K": 24.9}, "isochoric_specific_heat_at_298_K_J_per_g_K": 0.187, "mean_on_site_force_constant_N_per_m": {"Cs": 24, "Gd": 87, "Cd": 81, "Te": 80}, "rms_displacement_along_one_axis_at_298_K_Å": {"Cs": 0.162, "Gd": 0.116, "Cd": 0.134, "Te": 0.12}, "rms_displacement_along_one_axis_at_0_K_Å": {"Cs": 0.051, "Gd": 0.039, "Cd": 0.046, "Te": 0.042}, "rms_displacement_by_axis_at_298_K_Å": {"Cs": {"a": 0.149, "b": 0.145, "c": 0.188}, "Gd": {"a": 0.103, "b": 0.136, "c": 0.106}, "Cd": {"a": 0.128, "b": 0.154, "c": 0.118}, "Te": {"a": 0.115, "b": 0.127, "c": 0.116}}}, "ground_state": {"method": "r²SCAN+rVV10", "program": "dft", "energy_above_hull_meV_per_atom": 0, "magnetic_order": "antiferromagnetic"}, "notes_on_the_results": {"notes": ["The zone's boundary is listed only where a wave doubles the cell. The softest mode there has 53% of its kinetic energy on Te, 29% on Gd and 15% on Cd, and moves the atoms mostly along c.", "The spectrum has no gap wider than 6 cm⁻¹.", "The forces are those of its calculated antiferromagnetic order at 0 K.", "The remaining notes are on the crystal's structure and ground state.", "The ground state's band edges weren't searched for again with spin–orbit coupling, so its gap with that may be too wide."]}, "run_times": {"this_property": ["r²SCAN+rVV10 single point, 97 runs (spin-polarised): from 39 s (24 atoms, 32 k-points) to 3.9 min (48 atoms, 16 k-points) on 16 vCPUs (AMD EPYC), summing to 2.7 h.", "PBEsol single point (24 atoms, 12 k-points, spin-polarised): 25 s on 4 vCPUs (AMD EPYC).", "PBEsol single point (24 atoms, 64 k-points, spin-polarised): 36 s on 16 vCPUs (AMD EPYC).", "PBEsol relaxation, 2 runs (24 atoms, spin-polarised): 32 s (48 k-points, 2 steps) and 42 s (24 k-points, 7 steps) on 16 vCPUs (AMD EPYC).", "PBEsol single point with band energies, 2 runs (24 atoms, 48 k-points, spin-polarised): 72 s (bands at 29 k-points) and 84 s (bands at 69 k-points) on 16 vCPUs (AMD EPYC).", "PBEsol DFPT permittivity and Born charges with their ground state (24 atoms, 36 k-points, further k-points of its own for the field's response, spin-polarised): 6.5 min on 16 vCPUs (AMD EPYC).", "phonopy, phonon spectrum and thermal properties from given force constants (12 atoms): 3 s on 4 vCPUs (AMD EPYC).", "phonopy, phonon density of states from given force constants (12 atoms): 2 s on 4 vCPUs (AMD EPYC).", "phonopy, phonon dispersion from given force constants (12 atoms): 2 s on 4 vCPUs (AMD EPYC).", "Together these used 46 vCPU-hours."]}}